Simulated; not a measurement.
{"formula": "ZrNbW", "space_group": "Imma", "property": "relaxed structure and formation energy", "method": {"name": "r²SCAN", "program": "dft", "known_error": "On alloys and other crystals with few anions or none in our tests, it missed measured formation enthalpies by 0.05 eV per atom and volumes by 1.5% on average. Its competing phases and elements may have used any of our builds. Put on one zero, their energies agreed within 0.13 meV per atom in nine of ten, but about one magnetic run in fifty ended in another state."}, "notes": ["A learned potential took the relaxation's first steps, and DFT finished it. No distortion of lower symmetry was looked for, except any that an order of spins or orbitals brings, so the crystal may be unstable against one.", "The values with spin–orbit coupling rest on a further run, with no atom moved. All the others leave it out.", "The hull is built from a list of measured and predicted phases of these elements, in the same method. Most of those were relaxed by a learned potential and then loosely by DFT, which in a few left the potential's cell as it was.", "In our tests the cohesive energies of 22 transition metals missed by 0.4 eV per atom on average, and a compound carries its elements' errors in proportion.", "The states at the Fermi level are averaged over about 0.1 eV.", "The formation energy is relative to ω-Zr (lower in r²SCAN than its usual form), bcc Nb and bcc W.", "Our list of phases has no other structure of this formula, so none was compared."], "structure": {"cell": {"a": 5.411, "b": 5.527, "c": 7.735}, "sites": [["Zr", "4e", 0, 0.25, 0.6236], ["Nb", "4a", 0, 0, 0], ["W", "4c", 0.25, 0.25, 0.25]], "relaxed_in": "r²SCAN", "before_relaxation": {"source": "a calculated one from the Alexandria database", "space_group": "Imma", "cell": {"a": 5.423, "b": 5.556, "c": 7.76}, "sites": [["Zr", "4e", 0, 0.25, 0.6235], ["Nb", "4a", 0, 0, 0], ["W", "4c", 0.25, 0.25, 0.25]]}}, "values": {"formation_energy_eV_per_atom": -0.03, "energy_above_hull_meV_per_atom": 37, "cohesive_energy_eV_per_atom": 6.73, "band_gap_eV": 0.0, "states_at_fermi_level_per_eV_per_atom": 1.01, "unenhanced_sommerfeld_coefficient_mJ_per_K2_per_mol_of_atoms": 2.38, "density_g_per_cm3": 10.56, "volume_Å3_per_atom": 19.28, "magnetic_order": "none", "formation_energy_with_spin_orbit_eV_per_atom": -0.022, "band_gap_with_spin_orbit_eV": 0.0, "states_at_fermi_level_with_spin_orbit_per_eV_per_atom": 0.98, "dimensions_of_bonding": 3, "is_polar": false, "nearest_neighbours_Å": {"W–W": 2.71, "Nb–W": 2.73, "Zr–Nb": 3.19}, "neighbours": {"Zr": "6 Nb (4 at 3.19 and 2 at 3.22 Å), 6 W (2 at 3.19 and 4 at 3.23 Å) and 4 Zr (2 at 3.34 and 2 at 3.36 Å)", "Nb": "4 W at 2.73 Å, 2 Nb at 2.76 Å and 6 Zr (4 at 3.19 and 2 at 3.22 Å) [icosahedron]", "W": "2 W at 2.71 Å, 4 Nb at 2.73 Å and 6 Zr (2 at 3.19 and 4 at 3.23 Å) [icosahedron]"}, "lowest_mixture_of_other_formulas": [{"formula": "ZrW2", "space_group": "Fd-3m", "share_of_atoms": 0.5, "formation_energy_eV_per_atom": -0.135, "structure_is_from": "the Materials Project"}, {"formula": "Nb", "share_of_atoms": 0.333}, {"formula": "Zr", "share_of_atoms": 0.167}], "energy_above_that_mixture_meV_per_atom": 37}, "notes_on_the_results": {"notes": ["The relaxed crystal is itself among the listed phases, one from Alexandria.", "No lower state came from starting with parallel or opposed spins."]}, "run_times": {"relaxation_and_ground_state": ["The learned potential PET-MAD, first guess at the structure, which DFT may not use (6 atoms): 13 s on 4 vCPUs (AMD EPYC).", "r²SCAN single point, 15 runs: from 7 s (6 atoms, 300 k-points, light settings) to 26 s (12 atoms, 150 k-points, spin-polarised, light settings) on 4 vCPUs (AMD EPYC), summing to 3.7 min.", "r²SCAN single point, 3 runs (spin-polarised, light settings): from 9 s (12 atoms, 160 k-points) to 15 s (12 atoms, 192 k-points) on 16 vCPUs (AMD EPYC), summing to 37 s.", "r²SCAN relaxation (6 atoms, 7×7×7 k-mesh, 5 steps): 16 s on 4 vCPUs (AMD EPYC).", "r²SCAN single point with band energies (6 atoms, 384 k-points, bands at 280 k-points): 9 s on 16 vCPUs (AMD EPYC).", "r²SCAN single point with density of states (6 atoms, 192 k-points, 1,536-point k-mesh for the density of states): 15 s on 4 vCPUs (AMD EPYC).", "r²SCAN+SOC single point with density of states (6 atoms, 192 k-points, 1,536-point k-mesh for the density of states): 17 s on 16 vCPUs (AMD EPYC).", "Together these used 35 vCPU-minutes."]}}